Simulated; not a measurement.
{"title": "Te (adatom) + As (top layer) → Te (top layer) + As (adatom), on GaAs(110), with its path", "sort": "an adatom's exchange into the top layer", "process": "epitaxy on GaAs from the vapour, or its doping, pretreatment or contamination", "equation": "Te (adatom) + As (top layer) → Te (top layer) + As (adatom)", "surface": "GaAs(110): unreconstructed, and the face of cleavage rather than the usual one of growth. It is clean. Before the step it holds one adatom, in the lowest place that was found outside the top layer. The displaced atom ends wherever the lowest path that was found leaves it, which needn't be its own lowest place.", "series": [{"series": "an adatom's exchange into the top layer, as the dopant changes (its sublattice: anion sites; crystal: GaAs; face: (110); cover: none)", "what_changes": "the dopant", "here": "Te"}, {"series": "an adatom's exchange into the top layer, as the crystal changes (dopant: Te; its sublattice: anion sites; face: (110); cover: none)", "what_changes": "the crystal", "here": "GaAs"}], "method": {"slab": "The slab has 5 atomic layers, and was built at the bulk's r²SCAN+rVV10 lattice constants. Its lowest layer is held, as is the underside's ending of H. The top's reconstruction and cover were chosen, and weren't tested against others. For this record DFT relaxed all but the 24 held atoms of the slab's 73 (Ga₃₀As₃₀H₁₂Te), in a periodic cell of 11.98 by 11.30 Å at 90° (1.35 nm²) that is 25 Å high.", "dft": "Plane-wave PAW DFT in our DFT code, with a cutoff of 510 eV (around which the plane waves fade out), a 2×2 mesh of k-points shifted from Γ by 0.5 and 0.5 of a step, Gaussian smearing of 0.02 eV and a dipole correction. Structures were converged on r²SCAN+rVV10's own forces, to 0.03 eV/Å unless a doubt says otherwise, by our optimiser, in which a learned potential only chooses the next point. Each energy is then a single point with a search for lower electronic states, magnetic ones included. The values in HSE06-D3(BJ), rev-vdW-DF2 and RPBE are such single points on r²SCAN+rVV10's structures, and not those methods' own minima or saddles. RPBE has no dispersion term, so can put a state that dispersion binds, as it does a large adsorbed molecule, far too high.", "search": "Paths were searched with the potential PET-MAD (PET-MAD-S 1.6, learned from r²SCAN without spin), with D3(BJ) added. It relaxed 32 chains of images to 4 given ends, and found 32 paths, repeats included. DFT's path ran on past the finished exchange, to an end that was little or no lower, and that tail is left out. 4 of the lowest paths were then tried in DFT. The record gives one that runs downhill from the gas if there is one, and otherwise the lowest, preferring those without side reactions. Each saddle has a negative curvature in DFT, and was followed down on both sides. A lower path, or another reaction altogether, may exist.", "zero_point_terms": "They are harmonic, from the vibrations of 6 atoms at and around the reacting bonds, with all the others held. Each is for r²SCAN+rVV10's own states, and needn't suit a method whose value is between others. ", "warnings": "The optimiser's points go through the program's interface for dynamics, which can warn of a trajectory's energy whenever the search jumps to an unrelated structure. A real change of electronic state at a given structure shows against its single point, and is then listed as a doubt."}, "known_errors": ["This sort of step hasn't been checked against measurements. Where 17 of our saddles' energies from the gas were set against experiments, mostly for small molecules on silicon and metals, r²SCAN+rVV10 was off by 0.38 eV on average (70% of their mean size), and too low in 16. On the same structures the error was 0.30 eV (55%) in rev-vdW-DF2, 0.28 eV (51%) in RPBE.", "In 94 random steps of this kind, a second search with two to four times the tries found a path more than 0.1 eV lower, or one with no barrier, in 6, where barriers averaged 1.0 eV. Six slower ones hadn't ended, and neither search can find a mechanism that wasn't among its routes.", "On our structures, mostly of non-metals, VASP's single points repeated 133 of r²SCAN+rVV10's barriers to 0.008 eV on average (1% of their mean size), and 159 reaction energies to 0.012 eV (1%). A finer k-mesh moved such values by under 0.01 eV on average (under 1%), and by 0.17 eV at most.", "Energies are electronic ones, extrapolated to no smearing, with no zero-point, thermal or entropy terms and no spin–orbit coupling. They hold for this slab and coverage, and the slab's size wasn't varied for this case."], "reacting_bonds": {"site_and_mechanism": "the Te adatom takes a top As atom's place, and pushes it out onto the surface"}, "outcome": "Two saddles were found on the path.", "values": [{"quantity": "barrier", "definition": "The energy of saddle 1 less that of the surface before the step. It's the path's largest rise from a minimum to a later saddle.", "eV": {"r²SCAN+rVV10": 0.78, "HSE06-D3(BJ)": 0.77, "rev-vdW-DF2": 0.73, "RPBE": 0.77}, "agreement": "The slab's 3 methods with dispersion span 0.05 eV, or 6% of r²SCAN+rVV10's value.", "zero_point_term_to_add_eV": {"r²SCAN+rVV10": -0.01}}, {"quantity": "reverse barrier", "definition": "The energy of saddle 1 less that of the path's end. It's the largest such rise on the way back from the path's end.", "eV": {"r²SCAN+rVV10": 0.51, "HSE06-D3(BJ)": 0.53, "rev-vdW-DF2": 0.6, "RPBE": 0.64}, "agreement": "The slab's 3 methods with dispersion span 0.09 eV, or 18% of r²SCAN+rVV10's value.", "zero_point_term_to_add_eV": {"r²SCAN+rVV10": -0.01}}, {"quantity": "reaction energy", "definition": "The energy of the path's end less that of the surface before the step. It's negative where the step releases energy. The product is the minimum in which this path ends, and may not be the lowest.", "eV": {"r²SCAN+rVV10": 0.27, "HSE06-D3(BJ)": 0.24, "rev-vdW-DF2": 0.13, "RPBE": 0.13}, "agreement": "The slab's 3 methods with dispersion agree on the sign, and span 0.14 eV, or 52% of r²SCAN+rVV10's value. RPBE, without dispersion, has the same sign as r²SCAN+rVV10.", "zero_point_term_to_add_eV": {"r²SCAN+rVV10": -0.01}}, {"quantity": "reaction energy to the lowest product found", "definition": "The same equation's energy, to the lowest product of this equation alone that DFT met in its search for paths, relaxed again. This case's series take this value. In it As8 is bonded to As3, Ga11 and Ga12; Te73 is bonded to Ga10, Ga20 and Ga11.", "eV": {"r²SCAN+rVV10": 0.12, "HSE06-D3(BJ)": 0.1, "rev-vdW-DF2": 0.07, "RPBE": 0.08}, "agreement": "The slab's 3 methods with dispersion agree on the sign, and span 0.05 eV, or 42% of r²SCAN+rVV10's value. RPBE, without dispersion, has the same sign as r²SCAN+rVV10."}], "rate_constants": {"about": "log₁₀ of rates in s⁻¹ over one saddle at one site, by harmonic transition-state theory. Each takes its method's energies, and r²SCAN+rVV10's quantum vibrations of the atoms that the zero-point terms cover, with those under 50 cm⁻¹ raised to that. The spread is that of the methods with dispersion. It isn't the whole error, since tunnelling, other paths, anharmonic motion and the other atoms' entropy are left out. None is given where a barrier is too low for the theory, or from a molecule that the method binds by under 3kT. They haven't been checked against measurements, and aren't rates of growth or etching.", "tables": [{"of": "From the surface before the step over saddle 1.", "rates": [{"celsius": 400, "log10_per_second": {"r²SCAN+rVV10": 7.0, "HSE06-D3(BJ)": 7.1, "rev-vdW-DF2": 7.3, "RPBE": 7.0}, "spread_in_decades": 0.3}, {"celsius": 550, "log10_per_second": {"r²SCAN+rVV10": 8.0, "HSE06-D3(BJ)": 8.1, "rev-vdW-DF2": 8.3, "RPBE": 8.1}, "spread_in_decades": 0.3}, {"celsius": 700, "log10_per_second": {"r²SCAN+rVV10": 8.8, "HSE06-D3(BJ)": 8.8, "rev-vdW-DF2": 9.0, "RPBE": 8.8}, "spread_in_decades": 0.2}]}, {"of": "Backwards from the path's end over saddle 1. ", "rates": [{"celsius": 400, "log10_per_second": {"r²SCAN+rVV10": 9.0, "HSE06-D3(BJ)": 8.8, "rev-vdW-DF2": 8.3, "RPBE": 7.9}, "spread_in_decades": 0.7}, {"celsius": 550, "log10_per_second": {"r²SCAN+rVV10": 9.6, "HSE06-D3(BJ)": 9.6, "rev-vdW-DF2": 9.1, "RPBE": 8.8}, "spread_in_decades": 0.5}, {"celsius": 700, "log10_per_second": {"r²SCAN+rVV10": 10.1, "HSE06-D3(BJ)": 10.1, "rev-vdW-DF2": 9.7, "RPBE": 9.4}, "spread_in_decades": 0.4}]}]}, "states": {"about": "All of these are r²SCAN+rVV10's, unless a key names another method. An atom's number is its place in the cell, and a bonded neighbour is any atom within about 1.3 times the sum of the covalent radii, which at a saddle can be a mere contact. Energies count from the surface before the step, with any arriving gas far away. An imaginary wavenumber is from DFT's curvature along a direction that the optimiser's model gave, so its size is a lower limit. A slab's gap and edges are those of the whole thin slab at its k-points, surface states and underside included, so they aren't the material's own. Those points omit Γ, so they can overstate even the slab's gap, and serve only to compare states. The dipole is the whole cell's, and is positive where its positive end is on top.", "in_order": [{"state": "the surface before the step", "is": "a minimum", "energy_eV": 0.0, "bonded_neighbours_Å": {"As8": "Ga11 2.45, Ga20 2.49, Ga10 2.51, Te73 2.60", "Te73": "As8 2.60, Ga5 2.81"}, "bader_charges_e": {"As8": -0.57, "Te73": -0.27}, "gap_eV": {"r²SCAN+rVV10": 1.58, "HSE06-D3(BJ)": 2.0}, "band_edges_from_the_vacuum_eV": {"r²SCAN+rVV10": {"highest_filled": -5.51, "lowest_empty": -3.93}, "HSE06-D3(BJ)": {"highest_filled": -5.71, "lowest_empty": -3.71}}, "dipole_e_Å": -0.21}, {"state": "the path's start", "is": "a minimum", "energy_eV": 0.0}, {"state": "saddle 1", "is": "a saddle", "energy_eV": 0.78, "imaginary_wavenumber_per_cm": 73, "bonded_neighbours_Å": {"As8": "Ga11 2.41, Ga10 2.41, Te73 2.63", "Te73": "As8 2.63, Ga20 2.76"}, "bader_charges_e": {"As8": -0.51, "Te73": -0.32}, "gap_eV": {"r²SCAN+rVV10": 1.58, "HSE06-D3(BJ)": 1.95}, "dipole_e_Å": -0.19, "other_bonds_since_the_reactants": "Ga20–Te73 formed, and Ga5–Te73 and As8–Ga20 parted"}, {"state": "intermediate 1", "is": "a minimum", "energy_eV": 0.25, "other_bonds_since_the_reactants": "Ga10–Te73, Ga11–Te73 and Ga20–Te73 formed, and Ga5–Te73 and As8–Ga20 parted"}, {"state": "saddle 2", "is": "a saddle", "energy_eV": 0.62, "imaginary_wavenumber_per_cm": 105, "bonded_neighbours_Å": {"As8": "Ga11 2.50, Ga10 2.51, Te73 3.04, As2 3.05", "Te73": "Ga20 2.66, Ga10 2.79, Ga11 2.80, As8 3.04"}, "bader_charges_e": {"As8": -0.32, "Te73": -0.48}, "gap_eV": {"r²SCAN+rVV10": 1.16, "HSE06-D3(BJ)": 1.61}, "dipole_e_Å": -0.21, "other_bonds_since_the_reactants": "As2–As8, Ga10–Te73, Ga11–Te73 and Ga20–Te73 formed, and Ga5–Te73 and As8–Ga20 parted"}, {"state": "the path's end", "is": "a minimum", "energy_eV": 0.27, "bonded_neighbours_Å": {"As8": "As2 2.53, Ga10 2.64, Ga11 2.64", "Te73": "Ga20 2.60, Ga11 2.69, Ga10 2.69"}, "bader_charges_e": {"As8": -0.29, "Te73": -0.54}, "gap_eV": {"r²SCAN+rVV10": 1.51, "HSE06-D3(BJ)": 1.93}, "dipole_e_Å": -0.18, "other_bonds_since_the_reactants": "As2–As8, Ga10–Te73, Ga11–Te73 and Ga20–Te73 formed, and Ga5–Te73, As8–Ga20 and As8–Te73 parted"}]}, "structures": {"about": "Positions in Å of the reacting groups and the atoms that hold them, with the vacuum along +z. The slab is periodic in its plane, so two bonded atoms may be printed a cell apart. The minima and saddles are r²SCAN+rVV10's.", "the path's start": "As2 3.97 12.42 15.50; Ga5 5.73 2.79 15.15; As8 4.12 6.82 15.21; Ga10 1.90 7.92 14.86; Ga11 6.23 8.02 14.82; Ga20 4.01 5.54 13.08; Te73 4.42 4.74 16.73", "saddle 1": "As2 4.00 12.51 15.51; Ga5 6.00 2.45 14.90; As8 3.99 7.48 15.84; Ga10 1.89 8.06 14.82; Ga11 6.10 8.06 14.82; Ga20 3.99 5.32 13.50; Te73 3.99 4.88 16.23", "saddle 2": "As2 3.99 12.25 15.45; Ga5 6.01 2.23 14.86; As8 4.00 9.40 16.50; Ga10 2.10 8.46 15.15; Ga11 5.88 8.46 15.15; Ga20 4.00 5.48 13.22; Te73 3.99 6.47 15.69", "the path's end": "As2 3.99 12.27 15.26; Ga5 6.09 2.22 14.85; As8 3.99 10.10 16.56; Ga10 2.22 8.64 15.26; Ga11 5.76 8.64 15.26; Ga20 3.99 5.43 13.22; Te73 3.99 6.63 15.52"}, "run_times": ["relaxations with the learned potential PET-MAD and D3(BJ), 6 runs (73 atoms): 37 to 120 s each on 8 vCPUs (AMD EPYC).", "r²SCAN+rVV10 relaxation in our DFT code, with the learned potential PET-MAD choosing the steps, 8 runs (73 atoms): 71 to 169 s each on 16 vCPUs (AMD EPYC, Intel Xeon).", "r²SCAN+rVV10 single point in our DFT code, with a search for lower electronic states, 18 runs (73 atoms): 113 to 265 s each on 16 vCPUs (AMD EPYC, Intel Xeon).", "search for the step's paths with the learned potential PET-MAD and D3(BJ), 2 runs (73 atoms): 1,623 to 3,904 s each on 16 vCPUs (AMD EPYC).", "r²SCAN+rVV10 search for saddles and their ends in our DFT code, with the learned potential PET-MAD choosing the steps, 2 runs (73 atoms): 1,933 to 4,570 s each on 16 vCPUs (AMD EPYC, Intel Xeon).", "rev-vdW-DF2 single point in our DFT code, with a search for lower electronic states, 3 runs (73 atoms): 76 to 111 s each on 16 vCPUs (AMD EPYC, Intel Xeon).", "RPBE single point in our DFT code, with a search for lower electronic states, 3 runs (73 atoms): 94 to 110 s each on 16 vCPUs (AMD EPYC, Intel Xeon).", "HSE06-D3(BJ) single point in our DFT code, with a search for lower electronic states (73 atoms): 20 s on one H200.", "rev-vdW-DF2 single points on 3 structures in our DFT code, with a search for lower electronic states, 2 runs (73 atoms): 293 to 316 s each on 16 vCPUs (AMD EPYC).", "RPBE single points on 3 structures in our DFT code, with a search for lower electronic states, 2 runs (73 atoms): 511 to 799 s each on 16 vCPUs (Intel Xeon).", "HSE06-D3(BJ) single points on 3 structures in our DFT code, with a search for lower electronic states, 2 runs (73 atoms): 77 to 78 s each on one H100.", "r²SCAN+rVV10 force constants by finite differences in our DFT code, 8 runs (73 atoms): 416 to 971 s each on 16 vCPUs (AMD EPYC, Intel Xeon).", "HSE06-D3(BJ) single point in our DFT code, with a search for lower electronic states, 2 runs (73 atoms): 24 to 26 s each on one H100.", "ωB97M-V single point in our DFT code, with a search for lower electronic states (73 atoms): 62 s on one H100."]}